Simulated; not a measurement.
{"formula": "In7AlP8", "space_group": "F-43m", "property": "vacancy", "of": {"defect": "Al vacancy", "ends_as": "P on Al's site beside a vacancy of P", "charge": 0}, "method": {"name": "r²SCAN+rVV10 supercell, relaxed in a fixed cell", "program": "dft", "known_error": "In 25 pure metals the vacancy's energy was 0.3 eV from the measured one on average and up to 1.1 eV off, and five vacancies other than O's in compounds with a gap were 0.2 to 1.1 eV too low; no alloy or metallic compound was checked, and of magnetic compounds only two oxides, whose O vacancies were 0.3 and 0.9 eV too high."}, "notes": ["It is in a supercell of 64 atoms that repeats every 11.7 Å.", "In the compound the chemical potential of Al is at most its element's, and wherever it is lower, the vacancy costs less by as much.", "Only the neutral defect was calculated, though in a crystal with a gap a charged one may cost less.", "The remaining notes are on the crystal's structure and ground state.", "The gap in r²SCAN+rVV10 is typically 20 to 30% too narrow, by our tests."], "caution": "Some of these results are doubtful; see the notes after them.", "structure": {"cell": {"a": 11.663}, "sites": [["In", "4a", 0, 0, 0], ["In", "24g", 0.0006, 0.25, 0.25], ["Al", "4b", 0.5, 0.5, 0.5], ["P", "16e", 0.3806, 0.3806, 0.3806], ["P", "16e", 0.875, 0.875, 0.875]], "relaxed_in": "r²SCAN+rVV10", "starting_structure": "an ordered model of a disordered alloy, made by putting other elements into a structure from the Materials Project or the Crystallography Open Database and relaxing it with the learned potential PET-OMat"}, "values": {"formation_energy_with_its_atom_put_in_its_element_eV": 4.63, "the_same_with_no_atom_moved_eV": 5.58, "element_as": "fcc Al (space group Fm-3m)", "change_of_net_moment_muB": null}, "ground_state": {"method": "r²SCAN+rVV10", "program": "dft", "energy_above_hull_meV_per_atom": 9, "magnetic_order": "none"}, "notes_on_the_results": {"notes": ["The energy with no atom moved is rough, since it adds the gain by relaxing as found on the relaxation's coarser k-points.", "Relaxing moves the nearest atoms: 4 P by 0.10 to 2.36 Å inwards. One P atom moves into the empty site and leaves its own, so the defect is an antisite beside a vacancy of P. The distances that shorten by 0.4 Å or more, to under 3.6 Å, are 3 P–P from 3.94 to 2.29 Å and 2 In–In from 4.11 to 3.16 Å.", "It has no moment in this cell, where both spins share an odd number of electrons equally, though a lone vacancy would have at least one unpaired. The crystal's gap in r²SCAN+rVV10 is 1.35 eV, and the vacancy leaves 1.0 electrons in it, about 1.0 eV above the valence band, and 1.0 empty states in it, about 1.0 eV above the valence band.", "The final run's finer k-points raised the vacancy's energy by 0.09 eV, which is included. A learned potential (PET-OMat) gave DFT its first guess, and found no other low minimum by pushing the atoms around this vacancy. Two further starting structures for DFT had a new bond between two of the vacancy's anions, or one anion moved into the empty site. One of the second kind gave the lowest form. Such a search can miss a still lower form. Also relaxed: the same site from its first guess, 0.82 eV higher (its largest move is P's 0.08 Å)."]}, "run_times": {"this_property": ["The learned potential PET-OMat, relaxations of a supercell with a vacancy (63 atoms, 1 defect position): 22 s on 16 vCPUs (Intel Xeon).", "r²SCAN+rVV10 relaxation in a fixed cell, 4 runs (63 atoms, 4 k-points): from 19 s (4 steps) to 48 s (10 steps) on 16 vCPUs (AMD EPYC), summing to 2.4 min.", "r²SCAN+rVV10 relaxation in a fixed cell, 2 runs (4 k-points): 2.1 min (63 atoms, 11 steps) and 3.2 min (64 atoms, 6 steps) on 4 vCPUs (Intel Xeon).", "r²SCAN+rVV10 single point, 7 runs (63 atoms): from 17 s (4 k-points, spin-polarised) to 2.6 min (3×3×3 k-mesh) on 16 vCPUs, summing to 5.1 min.", "r²SCAN+rVV10 single point, 7 runs: from 7 s (16 atoms, 16 k-points) to 2.5 min (63 atoms, 4 k-points, spin-polarised) on 4 vCPUs, summing to 8.9 min.", "Together these used 3.0 vCPU-hours.", "Its runs, timed or not, include those on the perfect crystal, but not any shared ones behind its element's energy."]}}